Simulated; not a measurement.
{"material": "amorphous SiO₂/largely crystalline HfO₂ with an oxide layer of 75% Be and 25% Ti", "family": "dipole layers between amorphous silica and largely crystalline hafnia", "design": {"dopant": "Ti", "codopant": "Be", "share": 75}, "added_cations_1e14_per_cm2": {"Be": 5.44, "Ti": 1.81}, "method": "Learned potentials made this structure. NEP89 quenched the two films, and PET-MAD relaxed them, and then, with every mass set to 25 u, melted the middle of the stack at 5000 K, held it at 3200 K for 4.5 ps, cooled it to 1400 K in 9 ps and then to 100 K, and relaxed it. r²SCAN at 500 eV (PAW, Γ point, dipole correction) then relaxed it for up to 12 steps, towards 0.12 eV/Å. Atoms tagged 0 stayed where the potentials put them, and those tagged 2 moved as one body. The undoped stacks' and crystalline oxides' values were calculated beforehand in the DFT code, with the same PAW files. A threshold shift is the vacuum step of a blank, which is the same stack with a layer of HfO₂, less this stack's.", "check_against_measurements": "This method missed its check: for six elements, differences between mean shifts were 0.32 V off, where 0.25 was allowed and predicting no change gives 0.44. That supports a large change's direction, and not its size. The other quantities are unchecked. No measured shift was compared for Be. Measured with Ti alone, in other stacks: about +0.25 V for 1 nm of its oxide (Maeng et al., Applied Physics Letters 96, 082905, 2010).", "limits": "There is no silicon channel, gate metal or fixed charge, and the layer was put at the interface by hand. The potentials have no explicit long-range electrostatics. PET-MAD's energies favour large dipoles more than r²SCAN's do, so it probably exaggerates differences between layers. The slab's free faces can set its gap. The melt's height is fixed by an assumed volume for each oxide, which the added thickness mostly repeats.", "note": "This is one small glass. Its step scatters from glass to glass by 0.6 to 1.2 V, depending on the layer, so only the mean of many is a prediction. A state's shares are as the DFT code divides it among the atoms, and another division would give other shares.", "zero_of_the_shifts": "The blank only adds HfO₂ to HfO₂, which should shift nothing, yet its vacuum step lies 0.26 ± 0.05 V from that of the stack with no layer, for an unknown cause. So the zero of these shifts is unsure by about that much, and those from the blank were mostly more negative than the measured ones.", "threshold_shift_of_all_cells_V": {"mean": 0.125, "standard_error": 0.074, "cells": 128, "mean_from_the_stack_with_no_layer": 0.389}, "r2SCAN": {"vacuum_step_hafnia_less_silica_eV": -1.6, "slab_gap_eV": 3.29, "highest_filled_state_shares": {"O": 0.94, "Si": 0.03, "Hf": 0.01, "Be": 0.02, "Ti": 0.0}, "lowest_empty_state_shares": {"O": 0.2, "Si": 0.0, "Hf": 0.04, "Be": 0.0, "Ti": 0.76}, "threshold_shift_V": 0.65, "largest_force_left_eV_per_angstrom": 0.114, "dopants": {"Be": {"effective_coordination_number": 3.0, "oxygen_bond_angstrom": 1.568, "share_of_its_oxygens_on_Si": 0.38, "share_of_its_oxygens_on_Hf": 0.69}, "Ti": {"effective_coordination_number": 3.92, "oxygen_bond_angstrom": 1.87, "share_of_its_oxygens_on_Si": 0.25, "share_of_its_oxygens_on_Hf": 0.75}}, "Si_O_Si_bridges": 42, "oxygens_on_one_Si": 12, "O_O_bonds": 0}, "structure_from_the_learned_potentials": {"cell_angstrom": [10.5, 10.5, 28.0], "elements": "O O O O Si O O Si O O O Si O O Si O O Si O O O O O O O O O O Si O Si O Si O O Si O Si O O O O Si O Si O O Si O O Si Si Si O O Si O O O O O Si Si O Si Si O Si Si Si O O O O O O O O O O Hf Hf Hf Hf Hf O Hf O O Hf Hf O O O O O O O O Hf O O O Hf Hf O Hf O O Hf Hf O Hf O O Hf O O O O O O Hf O O Hf Hf Hf O O Hf Hf Hf O Hf O O O O O O O O O O O Be O O Be Be O Ti O Be O Be O Ti O O Be", "tags": "010000101011000010001100101101100111011101101010101010001111111000110110212121212221211122121222221122121221111222212111122112112111222211111221111111111111111111", "positions_angstrom": [[1.927, 1.31, 7.794], [3.889, 8.628, 12.64], [3.949, 4.829, 6.023], [0.362, 1.265, 5.673], [1.901, 1.433, 6.161], [4.692, 8.739, 5.539], [7.788, 6.04, 12.379], [2.369, 4.428, 6.153], [9.024, 3.709, 11.32], [0.579, 6.617, 7.597], [0.899, 9.141, 12.054], [5.255, 5.923, 15.648], [9.398, 4.539, 7.374], [5.057, 4.369, 8.224], [8.849, 8.543, 6.218], [2.846, 0.21, 5.647], [1.519, 1.054, 12.602], [0.757, 1.27, 8.91], [10.086, 7.746, 5.497], [2.122, 8.178, 6.018], [9.548, 0.566, 11.74], [5.283, 6.717, 11.626], [7.41, 8.107, 5.586], [7.438, 3.297, 8.599], [5.328, 2.611, 10.14], [5.612, 6.641, 6.832], [4.509, 8.184, 9.861], [2.359, 7.21, 11.048], [5.364, 5.053, 6.793], [10.384, 6.877, 12.328], [0.553, 4.374, 13.578], [6.166, 9.104, 7.657], [8.04, 3.655, 7.122], [0.957, 4.105, 12.031], [0.112, 5.091, 9.704], [8.798, 8.194, 9.413], [9.86, 1.13, 8.106], [0.632, 0.147, 11.59], [4.312, 1.049, 11.994], [0.576, 2.59, 9.854], [2.357, 2.89, 5.599], [8.308, 9.681, 9.893], [6.755, 6.318, 11.088], [6.804, 4.389, 6.312], [10.493, 3.825, 10.742], [1.598, 4.3, 7.608], [6.974, 1.041, 11.439], [5.981, 8.136, 6.349], [7.675, 9.26, 12.468], [1.528, 5.65, 5.398], [5.354, 1.147, 10.806], [9.491, 1.085, 6.519], [6.085, 3.782, 9.352], [8.904, 10.156, 6.067], [3.611, 9.394, 7.845], [0.962, 7.053, 6.079], [9.513, 5.082, 13.747], [10.292, 7.903, 10.004], [7.624, 7.217, 10.027], [1.063, 0.137, 10.014], [6.535, 4.883, 10.418], [8.149, 10.311, 11.363], [3.967, 7.714, 11.347], [8.875, 8.168, 7.793], [4.966, 9.235, 8.736], [0.256, 5.11, 8.112], [2.996, 1.076, 14.522], [9.098, 6.635, 13.278], [3.306, 9.262, 6.245], [0.81, 7.724, 11.289], [5.314, 0.072, 9.611], [8.444, 2.309, 6.299], [2.65, 6.464, 22.54], [9.731, 7.453, 17.7], [2.646, 1.215, 22.543], [8.304, 2.238, 16.614], [6.148, 8.904, 22.598], [2.751, 5.362, 18.992], [4.395, 1.254, 20.588], [3.032, 2.877, 18.107], [9.649, 5.093, 21.068], [4.398, 2.508, 22.173], [0.9, 7.756, 22.17], [0.936, 1.222, 14.785], [7.897, 7.757, 22.17], [0.18, 3.001, 14.362], [0.711, 0.971, 18.426], [4.565, 8.458, 18.064], [7.898, 1.257, 20.588], [0.899, 2.506, 22.171], [9.895, 8.737, 15.966], [2.649, 8.905, 22.602], [5.225, 2.293, 15.631], [0.9, 3.978, 20.782], [0.894, 1.256, 20.586], [2.649, 3.656, 22.6], [9.647, 6.461, 22.54], [7.896, 6.507, 20.586], [8.357, 4.884, 16.729], [2.908, 9.346, 17.144], [6.147, 6.464, 22.54], [9.649, 3.652, 22.594], [4.361, 6.714, 14.551], [2.651, 10.343, 21.074], [0.768, 6.414, 18.459], [6.148, 1.215, 22.543], [6.148, 5.093, 21.069], [9.525, 0.032, 18.911], [9.638, 5.186, 18.938], [7.92, 6.183, 18.204], [4.462, 1.632, 18.453], [7.898, 9.23, 20.782], [6.148, 10.344, 21.073], [9.649, 8.901, 22.594], [6.149, 3.655, 22.597], [6.941, 2.975, 15.247], [4.396, 6.505, 20.583], [5.681, 9.088, 14.65], [1.14, 4.852, 17.153], [2.613, 0.134, 18.922], [6.13, 5.443, 18.956], [4.398, 3.978, 20.783], [4.398, 7.755, 22.17], [7.405, 3.23, 13.261], [3.087, 8.624, 15.301], [7.899, 2.508, 22.171], [7.875, 1.485, 18.487], [9.876, 3.657, 17.136], [4.398, 9.228, 20.784], [10.108, 10.308, 14.712], [2.402, 6.62, 15.456], [4.479, 6.476, 18.43], [9.65, 10.343, 21.071], [0.902, 9.229, 20.784], [2.649, 5.093, 21.07], [7.898, 3.98, 20.781], [6.329, 0.001, 18.684], [6.177, 4.8, 15.076], [9.722, 2.555, 18.752], [7.23, 0.936, 14.151], [8.662, 7.735, 14.38], [9.649, 1.211, 22.543], [0.897, 6.504, 20.586], [4.19, 0.392, 16.83], [0.935, 9.893, 16.996], [3.943, 5.437, 16.661], [4.297, 8.373, 14.146], [6.066, 6.84, 16.758], [2.284, 7.394, 17.531], [3.11, 0.962, 12.928], [4.179, 1.238, 15.508], [0.703, 2.013, 16.681], [6.384, 8.998, 17.472], [0.629, 7.413, 15.3], [7.28, 1.774, 12.871], [7.826, 9.427, 16.255], [8.308, 4.264, 12.541], [1.752, 5.173, 14.264], [7.303, 9.57, 14.328], [7.286, 8.077, 18.562], [6.204, 2.561, 18.553], [2.562, 4.288, 17.808]]}, "structure_after_r2SCAN": {"cell_angstrom": [10.5, 10.5, 28.0], "elements": "O O O O Si O O Si O O O Si O O Si O O Si O O O O O O O O O O Si O Si O Si O O Si O Si O O O O Si O Si O O Si O O Si Si Si O O Si O O O O O Si Si O Si Si O Si Si Si O O O O O O O O O O Hf Hf Hf Hf Hf O Hf O O Hf Hf O O O O O O O O Hf O O O Hf Hf O Hf O O Hf Hf O Hf O O Hf O O O O O O Hf O O Hf Hf Hf O O Hf Hf Hf O Hf O O O O O O O O O O O Be O O Be Be O Ti O Be O Be O Ti O O Be", "tags": "010000101011000010001100101101100111011101101010101010001111111000110110212121212221211122121222221122121221111222212111122112112111222211111221111111111111111111", "positions_angstrom": [[1.927, 1.31, 7.794], [4.117, 8.656, 12.534], [3.949, 4.829, 6.023], [0.362, 1.265, 5.673], [1.901, 1.433, 6.161], [4.692, 8.739, 5.539], [7.877, 5.891, 12.38], [2.369, 4.428, 6.153], [9.03, 3.647, 11.248], [0.579, 6.617, 7.597], [0.97, 9.054, 12.009], [5.406, 5.661, 15.279], [9.398, 4.539, 7.374], [5.057, 4.369, 8.224], [8.849, 8.543, 6.218], [2.846, 0.21, 5.647], [1.636, 0.939, 12.541], [0.757, 1.27, 8.91], [10.086, 7.746, 5.497], [2.122, 8.178, 6.018], [9.637, 0.512, 11.701], [5.409, 6.698, 11.579], [7.41, 8.107, 5.586], [7.438, 3.297, 8.599], [5.371, 2.56, 10.104], [5.612, 6.641, 6.832], [4.559, 8.099, 9.783], [2.468, 7.15, 11.067], [5.364, 5.053, 6.793], [10.458, 6.743, 12.206], [0.639, 4.124, 13.544], [6.166, 9.104, 7.657], [8.04, 3.655, 7.122], [0.988, 3.918, 11.984], [0.137, 5.083, 9.707], [8.879, 8.146, 9.405], [9.86, 1.13, 8.106], [0.706, 0.058, 11.54], [4.442, 1.058, 12.018], [0.605, 2.584, 9.81], [2.357, 2.89, 5.599], [8.355, 9.622, 9.877], [6.868, 6.235, 11.084], [6.804, 4.389, 6.312], [10.504, 3.784, 10.701], [1.598, 4.3, 7.608], [7.05, 0.971, 11.433], [5.981, 8.136, 6.349], [7.811, 9.198, 12.451], [1.528, 5.65, 5.398], [5.437, 1.12, 10.799], [9.491, 1.085, 6.519], [6.086, 3.764, 9.337], [8.904, 10.156, 6.067], [3.611, 9.394, 7.845], [0.962, 7.053, 6.079], [9.657, 4.924, 13.703], [10.396, 7.887, 9.947], [7.766, 7.121, 10.042], [1.107, 0.105, 9.97], [6.56, 4.817, 10.43], [8.238, 10.264, 11.336], [4.089, 7.669, 11.288], [8.875, 8.168, 7.793], [4.966, 9.235, 8.736], [0.256, 5.11, 8.112], [3.162, 0.967, 14.453], [9.233, 6.458, 13.209], [3.306, 9.262, 6.245], [0.898, 7.641, 11.234], [5.338, 0.026, 9.638], [8.444, 2.309, 6.299], [2.903, 5.969, 22.198], [9.908, 6.977, 17.32], [2.899, 0.72, 22.201], [8.592, 1.74, 16.313], [6.4, 8.409, 22.257], [2.979, 4.927, 18.642], [4.648, 0.759, 20.247], [3.189, 2.371, 17.964], [9.901, 4.598, 20.727], [4.651, 2.012, 21.831], [1.152, 7.261, 21.828], [1.061, 0.926, 14.66], [8.15, 7.262, 21.828], [0.248, 2.769, 14.365], [1.004, 0.599, 18.154], [4.732, 7.973, 17.744], [8.15, 0.762, 20.246], [1.151, 2.011, 21.829], [10.12, 8.473, 15.753], [2.901, 8.409, 22.26], [5.334, 2.106, 15.976], [1.152, 3.483, 20.44], [1.147, 0.76, 20.245], [2.901, 3.16, 22.258], [9.899, 5.966, 22.199], [8.148, 6.011, 20.244], [8.318, 4.285, 16.418], [3.133, 8.991, 16.909], [6.399, 5.968, 22.198], [9.901, 3.157, 22.252], [4.548, 6.527, 14.214], [2.903, 9.848, 20.732], [0.963, 5.952, 18.132], [6.4, 0.719, 22.201], [6.4, 4.598, 20.728], [9.854, -0.487, 18.569], [9.795, 4.73, 18.56], [8.099, 5.774, 17.857], [4.87, 1.309, 18.058], [8.15, 8.734, 20.441], [6.401, 9.848, 20.731], [9.901, 8.406, 22.252], [6.401, 3.16, 22.255], [7.088, 2.794, 15.311], [4.648, 6.009, 20.242], [5.936, 8.73, 14.76], [1.302, 4.354, 16.942], [2.804, -0.383, 18.633], [6.352, 4.971, 18.598], [4.65, 3.482, 20.441], [4.65, 7.26, 21.829], [7.668, 2.976, 13.331], [3.274, 8.397, 15.029], [8.151, 2.012, 21.829], [8.182, 0.846, 18.11], [10.023, 3.199, 16.877], [4.651, 8.732, 20.442], [10.131, 10.102, 14.511], [2.595, 6.421, 15.137], [4.714, 6.006, 18.104], [9.902, 9.847, 20.729], [1.154, 8.734, 20.442], [2.901, 4.597, 20.728], [8.15, 3.484, 20.44], [6.457, -0.453, 18.398], [6.168, 4.444, 14.684], [9.916, 2.069, 18.49], [7.06, 0.75, 14.166], [8.782, 7.549, 14.314], [9.901, 0.715, 22.201], [1.15, 6.008, 20.244], [4.462, -0.042, 16.548], [1.205, 9.669, 16.57], [4.116, 5.221, 16.283], [4.515, 8.211, 13.999], [6.332, 6.449, 16.399], [2.343, 7.052, 17.178], [3.226, 0.903, 12.886], [4.362, 1.036, 15.414], [0.971, 1.729, 16.504], [6.525, 8.574, 17.11], [0.83, 7.25, 14.901], [7.28, 1.6, 12.91], [8.066, 9.33, 16.187], [8.387, 4.085, 12.539], [1.907, 4.855, 14.159], [7.474, 9.441, 14.303], [7.439, 7.642, 18.217], [6.65, 2.111, 18.303], [2.636, 3.738, 17.627]]}, "run_times": ["melt and quench of 2 cells with the learned potential PET-MAD, 64 runs (162 atoms): 3,351 to 7,059 s each on 4 vCPUs (AMD EPYC).", "r²SCAN relaxation, 128 runs (162 atoms): 124 to 1,234 s each on 16 vCPUs (AMD EPYC, Intel Xeon).", "HSE06 single point, 4 runs (162 atoms): 381 to 1,154 s each on 16 vCPUs (AMD EPYC, Intel Xeon)."]}